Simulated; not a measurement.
{"formula": "CaRh2Al9", "space_group": "I4_1/amd", "property": "orbital make-up of the electronic states", "method": {"name": "r²SCAN, with Löwdin's projections of the states", "program": "our DFT code", "known_error": "In our tests on 61 crystals, our DFT code and VASP agreed within 0.05 eV on a centre and 1 point on a share nine times in ten, but another choice of orbitals often changes a share by 10 to 60% of itself, and typically moves a centre by 0.1 eV, or by 0.3 for an early metal's d and 0.7 for a metal's p."}, "notes": ["Our DFT code projects the states on free atoms' orbitals, made orthogonal by Löwdin's method, and our own script averages over energy, so counts and shares are approximate.", "A shell's centre is the mean energy of the middle 80% of its filled states, over all its element's atoms, and its marks are the means around their 10% and 90% points. Its count includes its share of the bonds, so a formally empty shell has one too.", "Energies are from the Fermi level, and states are counted down to −12 eV, or −17 for Al 3p. A shell may have gaps between its marks, so its centre is a mean and needn't be a level. Weight in a distant band can pull a mark far out, and the centre too.", "Densities of states are of both spins, and are converged to about 5%, except beside narrow peaks and in dips. Those at the Fermi level are averaged over about 0.1 eV, so beside a steep edge they take in its tail.", "The rest of the states lies in shells that aren't named, such as most elements' outer s, or in no orbital, as between the atoms. Most metals' empty p shells aren't projected on, so their neighbours' counts and shares take in part of that weight.", "The empty d shell of Ca is projected on for the shares, and not for the counts.", "The d shell of Ca is wide enough to take in part of the neighbours' states, so its weight at the Fermi level can be too high."], "values": {"filled_shells": {"Rh 4d": {"electrons_per_atom": 8.5, "centre_eV": -3.54, "lower_mark_eV": -5.6, "upper_mark_eV": -1.7}, "Al 3p": {"electrons_per_atom": 2.2, "centre_eV": -4.21, "lower_mark_eV": -8.5, "upper_mark_eV": -1.0}}, "states_at_the_fermi_level_per_eV_per_atom": 0.37, "mean_states_per_eV_per_atom_in_ranges_from_the_fermi_level": {"−1.5 to 0 eV": 0.29, "−0.3 to 0 eV": 0.4, "0 to 0.3 eV": 0.32, "0 to 1.5 eV": 0.37}, "shares_at_the_fermi_level_percent": {"Al 3p": 52, "Rh 4d": 14, "Ca 3d": 8, "the rest": 25}, "states_at_the_fermi_level_per_eV_per_atom_of_its_element": {"Ca 3d": 0.36, "Rh 4d": 0.32, "Al 3p": 0.26}}, "structure": {"origin_choice": 2, "cell": {"a": 10.76, "c": 6.849}, "sites": [["Ca", "4a", 0, 0.75, 0.125], ["Rh", "8d", 0, 0, 0.5], ["Al", "4b", 0, 0.25, 0.375], ["Al", "32i", 0.1226, 0.0502, 0.1854]], "relaxed_in": "r²SCAN", "starting_structure": "a calculated one from the Alexandria database"}, "ground_state": {"method": "r²SCAN", "program": "our DFT code", "energy_above_hull_meV_per_atom": 43, "magnetic_order": "none"}, "notes_on_the_results": {"notes": ["Within 1.5 eV of the Fermi level the density of states, per eV and atom and averaged over about 0.1 eV, is highest (0.46) at the lower end of that range. Within 1.5 eV of the Fermi level it is lowest (0.18) at −0.95 eV."]}, "run_times": {"this_property": ["Our DFT code, r²SCAN single point with density of states, 2 runs (24 atoms, 6×6×6 k-mesh, 12×12×12 k-mesh for the density of states): 43 to 59 s each on 16 vCPUs (AMD EPYC).", "Of these, the runs added for the analysis of the shells (methods run: r²SCAN) used 11 vCPU-minutes.", "Of these, the runs added for the analysis of the Fermi level (methods run: r²SCAN) used 16 vCPU-minutes.", "A calculation may also rest on runs that weren't added for it."]}}